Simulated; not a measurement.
{"material": "amorphous SiO₂/largely crystalline HfO₂ with an oxide layer of 75% Lu and 25% Ga", "family": "dipole layers between amorphous silica and largely crystalline hafnia", "design": {"dopant": "Ga", "codopant": "Lu", "share": 75}, "added_cations_1e14_per_cm2": {"Ga": 1.81, "Lu": 5.44}, "method": "Learned potentials made this structure. NEP89 quenched the two films, and PET-MAD relaxed them, and then, with every mass set to 25 u, melted the middle of the stack at 5000 K, held it at 3200 K for 4.5 ps, cooled it to 1400 K in 9 ps and then to 100 K, and relaxed it. r²SCAN at 500 eV (PAW, Γ point, dipole correction) then relaxed it for up to 12 steps, towards 0.12 eV/Å. Atoms tagged 0 stayed where the potentials put them, and those tagged 2 moved as one body. The undoped stacks' and crystalline oxides' values were calculated beforehand in the DFT code, with the same PAW files. A threshold shift is the vacuum step of a blank, which is the same stack with a layer of HfO₂, less this stack's.", "check_against_measurements": "This method missed its check: for six elements, differences between mean shifts were 0.32 V off, where 0.25 was allowed and predicting no change gives 0.44. That supports a large change's direction, and not its size. The other quantities are unchecked. No measured shift was compared for Ga. No measured shift was compared for Lu.", "limits": "There is no silicon channel, gate metal or fixed charge, and the layer was put at the interface by hand. The potentials have no explicit long-range electrostatics. PET-MAD's energies favour large dipoles more than r²SCAN's do, so it probably exaggerates differences between layers. The slab's free faces can set its gap. The melt's height is fixed by an assumed volume for each oxide, which the added thickness mostly repeats.", "note": "This is one small glass. Its step scatters from glass to glass by 0.6 to 1.2 V, depending on the layer, so only the mean of many is a prediction. A state's shares are as the DFT code divides it among the atoms, and another division would give other shares.", "zero_of_the_shifts": "The blank only adds HfO₂ to HfO₂, which should shift nothing, yet its vacuum step lies 0.26 ± 0.05 V from that of the stack with no layer, for an unknown cause. So the zero of these shifts is unsure by about that much, and those from the blank were mostly more negative than the measured ones. This layer's mean shift is negative from the blank and positive from the stack with no layer, so the calculation doesn't show which way it moves a threshold.", "threshold_shift_of_all_cells_V": {"mean": -0.138, "standard_error": 0.07, "cells": 128, "mean_from_the_stack_with_no_layer": 0.127}, "r2SCAN": {"vacuum_step_hafnia_less_silica_eV": -0.064, "slab_gap_eV": 3.932, "highest_filled_state_shares": {"O": 0.95, "Si": 0.0, "Hf": 0.04, "Lu": 0.0, "Ga": 0.0}, "lowest_empty_state_shares": {"O": 0.69, "Si": 0.25, "Hf": 0.02, "Lu": 0.04, "Ga": 0.0}, "threshold_shift_V": -0.732, "largest_force_left_eV_per_angstrom": 0.092, "dopants": {"Ga": {"effective_coordination_number": 4.47, "oxygen_bond_angstrom": 1.875, "share_of_its_oxygens_on_Si": 0.0, "share_of_its_oxygens_on_Hf": 1.0}, "Lu": {"effective_coordination_number": 4.82, "oxygen_bond_angstrom": 2.173, "share_of_its_oxygens_on_Si": 0.64, "share_of_its_oxygens_on_Hf": 0.52}}, "Si_O_Si_bridges": 40, "oxygens_on_one_Si": 16, "O_O_bonds": 0}, "structure_from_the_learned_potentials": {"cell_angstrom": [10.5, 10.5, 29.0], "elements": "O Si O O Si O O O Si O O O Si Si O O Si O O Si Si Si O O O O O O O Si Si O O Si O Si Si O Si O O O O O O O Si O O Si O Si O Si O Si O O O Si O O O Si O O Si Si O O O O O O Hf O O Hf O Hf O Hf O O Hf O O O O O O Hf O O Hf Hf O O Hf O Hf O O O O O O Hf Hf Hf O Hf O Hf Hf O Hf O O O O Hf O O O Hf Hf O O Hf O O O Hf O O Hf O O O Hf O O O Lu O O O O Lu O O Ga O Lu Ga O O Lu O O O Lu Lu", "tags": "11101001111001111000000001101101110011010000100011111010011010010000101122212222121121212211212111112211211111222112112211221221122212111222122111111111111111111111", "positions_angstrom": [[8.12, 5.52, 14.106], [10.056, 8.899, 13.863], [6.012, 6.185, 9.118], [5.727, 4.44, 7.386], [0.497, 8.536, 11.125], [9.86, 3.636, 5.986], [4.069, 10.345, 7.725], [7.321, 8.214, 10.59], [0.187, 0.958, 14.825], [6.893, 3.836, 9.782], [5.222, 8.704, 12.462], [3.89, 1.062, 5.382], [5.192, 7.603, 6.17], [3.033, 1.566, 13.982], [0.926, 4.88, 10.163], [3.175, 5.859, 9.26], [1.567, 6.111, 9.352], [2.062, 2.992, 5.735], [9.553, 6.292, 6.144], [6.739, 4.906, 8.544], [4.602, 10.347, 6.18], [10.162, 10.208, 6.612], [0.714, 2.523, 7.923], [4.682, 3.587, 5.298], [3.867, 2.398, 7.641], [6.31, 5.014, 15.98], [2.747, 0.985, 12.42], [0.279, 1.008, 5.815], [8.734, 2.027, 9.196], [8.457, 8.638, 9.495], [3.622, 2.554, 6.021], [1.123, 7.382, 10.21], [3.78, 0.169, 14.407], [5.928, 7.678, 11.356], [6.201, 0.14, 6.347], [4.479, 6.776, 9.014], [7.45, 4.352, 15.044], [0.649, 1.324, 10.31], [4.22, 1.172, 8.667], [3.247, 1.29, 9.948], [7.399, 4.626, 5.41], [4.439, 8.884, 5.472], [8.222, 4.952, 7.857], [5.248, 6.187, 5.376], [5.832, 1.451, 9.166], [1.017, 6.368, 7.852], [5.783, 4.693, 5.794], [9.318, 7.638, 8.48], [9.716, 4.448, 12.098], [0.798, 4.386, 11.716], [1.8, 9.419, 11.442], [2.078, 1.625, 11.032], [10.211, 0.508, 16.281], [8.778, 4.847, 6.311], [8.607, 9.512, 13.665], [7.301, 9.563, 6.85], [8.658, 9.953, 6.071], [1.776, 3.077, 11.664], [2.512, 8.051, 13.979], [10.303, 7.266, 7.236], [7.296, 1.965, 11.418], [10.142, 0.188, 8.166], [4.367, 7.405, 7.541], [7.188, 2.17, 9.83], [7.586, 9.566, 8.453], [0.325, 8.695, 6.582], [10.347, 1.604, 8.934], [0.586, 2.57, 6.307], [0.623, 10.153, 13.929], [6.732, 8.081, 6.448], [9.687, 9.228, 10.424], [4.634, 7.784, 10.273], [8.804, 9.396, 21.687], [5.305, 6.673, 21.886], [1.806, 8.147, 23.272], [9.036, 8.934, 18.03], [3.547, 1.751, 23.696], [0.052, 0.31, 22.166], [5.298, 4.143, 21.69], [0.052, 5.559, 22.173], [5.486, 6.232, 18.04], [5.307, 8.146, 23.277], [3.64, 0.524, 20.057], [3.185, 6.027, 15.692], [7.053, 0.309, 22.173], [1.438, 6.572, 17.781], [7.051, 1.748, 23.701], [6.937, 8.317, 19.434], [0.055, 9.442, 23.639], [1.803, 6.672, 21.884], [3.952, 2.967, 19.345], [8.709, 2.193, 19.845], [1.802, 1.423, 21.88], [3.88, 8.573, 16.192], [8.799, 2.895, 23.277], [1.845, 7.267, 19.615], [0.262, 8.609, 19.685], [1.171, 3.664, 18.646], [5.232, 10.173, 16.009], [3.489, 6.067, 20.133], [1.799, 2.895, 23.274], [7.058, 9.442, 23.65], [0.452, 4.954, 15.79], [8.944, 3.937, 18.875], [3.554, 7.003, 23.696], [6.609, 0.328, 17.543], [3.588, 8.397, 19.168], [5.33, 1.556, 19.055], [0.043, 10.348, 18.318], [2.038, 7.756, 16.013], [0.051, 1.748, 23.697], [3.553, 5.56, 22.171], [8.804, 6.673, 21.885], [3.296, 9.292, 12.82], [2.161, 2.387, 19.762], [8.802, 1.426, 21.884], [10.499, 5.019, 17.897], [8.756, 6.287, 17.95], [3.557, 9.445, 23.648], [0.056, 7.0, 23.7], [8.99, 1.204, 18.21], [8.99, 7.514, 19.568], [5.31, 9.393, 21.691], [5.303, 1.422, 21.887], [7.034, 1.086, 20.148], [8.806, 8.146, 23.274], [7.052, 5.558, 22.174], [10.436, 1.038, 20.145], [6.566, 2.963, 18.259], [3.552, 0.309, 22.17], [7.042, 4.191, 23.651], [1.809, 9.394, 21.687], [1.75, 0.992, 18.398], [5.299, 2.897, 23.276], [1.619, 9.2, 17.406], [6.973, 5.759, 20.036], [5.225, 7.16, 19.75], [8.793, 4.145, 21.693], [7.056, 6.999, 23.702], [1.799, 4.144, 21.69], [7.171, 4.863, 18.12], [0.044, 4.191, 23.647], [3.548, 4.194, 23.648], [1.565, 1.878, 14.718], [7.706, 0.914, 13.265], [4.236, 0.596, 17.481], [6.303, 6.212, 11.914], [0.057, 6.038, 19.963], [8.378, 3.753, 16.245], [7.508, 4.458, 12.147], [10.404, 7.906, 12.546], [3.773, 2.933, 14.189], [7.268, 9.147, 17.816], [6.575, 0.763, 14.978], [8.089, 1.623, 16.399], [3.028, 10.07, 18.458], [6.436, 8.519, 16.294], [9.376, 1.726, 14.268], [5.147, 6.788, 16.076], [10.478, 7.846, 15.06], [1.447, 5.146, 13.029], [7.059, 3.283, 13.874], [10.155, 5.924, 14.055], [2.334, 4.361, 14.848]]}, "structure_after_r2SCAN": {"cell_angstrom": [10.5, 10.5, 29.0], "elements": "O Si O O Si O O O Si O O O Si Si O O Si O O Si Si Si O O O O O O O Si Si O O Si O Si Si O Si O O O O O O O Si O O Si O Si O Si O Si O O O Si O O O Si O O Si Si O O O O O O Hf O O Hf O Hf O Hf O O Hf O O O O O O Hf O O Hf Hf O O Hf O Hf O O O O O O Hf Hf Hf O Hf O Hf Hf O Hf O O O O Hf O O O Hf Hf O O Hf O O O Hf O O Hf O O O Hf O O O Lu O O O O Lu O O Ga O Lu Ga O O Lu O O O Lu Lu", "tags": "11101001111001111000000001101101110011010000100011111010011010010000101122212222121121212211212111112211211111222112112211221221122212111222122111111111111111111111", "positions_angstrom": [[8.234, 5.608, 13.946], [10.224, 9.005, 13.837], [6.016, 6.191, 9.1], [5.727, 4.44, 7.386], [0.566, 8.586, 11.073], [9.86, 3.636, 5.986], [4.069, 10.345, 7.725], [7.359, 8.185, 10.57], [0.356, 1.092, 14.694], [6.888, 3.829, 9.758], [5.303, 8.741, 12.422], [3.89, 1.062, 5.382], [5.192, 7.603, 6.17], [3.21, 1.623, 13.882], [0.969, 4.831, 10.074], [3.192, 5.85, 9.248], [1.586, 6.106, 9.339], [2.062, 2.992, 5.735], [9.553, 6.292, 6.144], [6.739, 4.906, 8.544], [4.602, 10.347, 6.18], [10.162, 10.208, 6.612], [0.714, 2.523, 7.923], [4.682, 3.587, 5.298], [3.867, 2.398, 7.641], [6.465, 5.029, 15.812], [2.822, 1.005, 12.364], [0.279, 1.008, 5.815], [8.727, 2.039, 9.132], [8.482, 8.646, 9.49], [3.622, 2.554, 6.021], [1.155, 7.368, 10.212], [3.957, 0.224, 14.281], [5.954, 7.688, 11.332], [6.201, 0.14, 6.347], [4.479, 6.776, 9.014], [7.646, 4.423, 14.907], [0.61, 1.3, 10.31], [4.22, 1.172, 8.667], [3.211, 1.282, 9.9], [7.399, 4.626, 5.41], [4.439, 8.884, 5.472], [8.222, 4.952, 7.857], [5.248, 6.187, 5.376], [5.825, 1.451, 9.15], [1.017, 6.368, 7.852], [5.783, 4.693, 5.794], [9.318, 7.638, 8.48], [9.739, 4.477, 11.958], [0.821, 4.37, 11.634], [1.857, 9.515, 11.309], [2.059, 1.575, 11.012], [10.308, 0.678, 16.131], [8.778, 4.847, 6.311], [8.789, 9.637, 13.639], [7.301, 9.563, 6.85], [8.658, 9.953, 6.071], [1.745, 3.033, 11.628], [2.59, 8.079, 13.823], [10.303, 7.266, 7.236], [7.324, 1.974, 11.362], [10.142, 0.188, 8.166], [4.367, 7.405, 7.541], [7.193, 2.165, 9.789], [7.586, 9.566, 8.453], [0.325, 8.695, 6.582], [10.347, 1.604, 8.934], [0.586, 2.57, 6.307], [0.824, 10.23, 13.875], [6.732, 8.081, 6.448], [9.722, 9.24, 10.389], [4.651, 7.804, 10.253], [8.989, 9.296, 21.47], [5.49, 6.573, 21.67], [1.991, 8.048, 23.055], [9.238, 8.944, 17.827], [3.732, 1.652, 23.479], [0.236, 0.211, 21.949], [5.483, 4.044, 21.473], [0.237, 5.46, 21.956], [5.676, 6.313, 17.819], [5.492, 8.047, 23.06], [3.825, 0.497, 19.832], [3.361, 6.055, 15.5], [7.238, 0.209, 21.956], [1.609, 6.606, 17.626], [7.236, 1.649, 23.484], [7.165, 8.268, 19.268], [0.24, 9.343, 23.422], [1.988, 6.573, 21.668], [4.079, 2.982, 19.127], [8.943, 2.224, 19.721], [1.986, 1.324, 21.663], [4.044, 8.599, 16.004], [8.984, 2.796, 23.06], [2.048, 7.279, 19.464], [0.468, 8.653, 19.488], [1.272, 3.668, 18.497], [5.398, 10.19, 15.859], [3.679, 6.06, 19.928], [1.984, 2.795, 23.057], [7.243, 9.343, 23.433], [0.625, 5.059, 15.635], [9.058, 3.929, 18.675], [3.739, 6.903, 23.479], [6.704, 0.239, 17.48], [3.754, 8.401, 18.946], [5.476, 1.594, 18.86], [0.21, 10.408, 18.105], [2.194, 7.762, 15.882], [0.236, 1.648, 23.48], [3.738, 5.46, 21.954], [8.989, 6.574, 21.668], [3.372, 9.354, 12.729], [2.299, 2.378, 19.565], [8.987, 1.326, 21.667], [10.638, 5.049, 17.731], [8.896, 6.306, 17.799], [3.742, 9.346, 23.431], [0.241, 6.901, 23.484], [9.092, 1.164, 18.119], [9.222, 7.574, 19.396], [5.495, 9.294, 21.474], [5.488, 1.322, 21.67], [7.201, 1.26, 19.981], [8.991, 8.047, 23.057], [7.237, 5.459, 21.958], [10.677, 1.077, 19.956], [6.672, 2.936, 17.845], [3.737, 0.21, 21.953], [7.227, 4.092, 23.434], [1.994, 9.294, 21.47], [1.922, 1.033, 18.157], [5.484, 2.797, 23.059], [1.778, 9.264, 17.175], [7.047, 5.648, 19.836], [5.403, 7.153, 19.563], [8.978, 4.046, 21.476], [7.241, 6.899, 23.485], [1.984, 4.044, 21.474], [7.315, 4.887, 17.93], [0.229, 4.091, 23.43], [3.733, 4.094, 23.431], [1.782, 1.958, 14.673], [7.902, 1.047, 13.219], [4.363, 0.686, 17.24], [6.276, 6.208, 11.869], [0.232, 6.049, 19.764], [8.618, 3.872, 16.083], [7.565, 4.496, 12.046], [10.517, 7.992, 12.514], [3.952, 3.004, 13.959], [7.462, 9.083, 17.617], [6.745, 0.851, 14.92], [8.076, 1.769, 16.435], [3.198, 10.095, 18.213], [6.638, 8.537, 16.068], [9.669, 1.894, 13.971], [5.33, 6.826, 15.843], [10.62, 7.923, 15.008], [1.504, 5.18, 12.89], [7.245, 3.318, 13.779], [10.275, 6.034, 13.942], [2.478, 4.393, 14.7]]}, "run_times": ["melt and quench of 2 cells with the learned potential PET-MAD, 64 runs (164 atoms): 2,304 to 6,166 s each on 4 vCPUs (AMD EPYC, Intel Xeon).", "r²SCAN relaxation, 128 runs (164 atoms): 111 to 1,505 s each on 16 vCPUs (AMD EPYC, Intel Xeon).", "HSE06 single point, 4 runs (164 atoms): 470 to 1,416 s each on 16 vCPUs (AMD EPYC, Intel Xeon)."]}